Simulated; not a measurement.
{"material": "I4/mmm In(101) on R-3m Bi(0001)", "family": "joints between two conductors", "design": {"substrate": "Bi", "film": "In", "fit": 1}, "method": "One abrupt interface between two stoichiometric slabs in vacuum, at 0 K, with the film strained to the substrate. Indices are on the axes of each space group's standard setting. Each crystal was relaxed beforehand in r²SCAN+rVV10 in VASP. The learned potential PET-MAD ranked its faces and endings, and with D3 chose the arrangement, and but for magnetic metals and some other magnets set the film's thinning and inner displacements and each slab's far face, which DFT holds as they are. r²SCAN+rVV10 in our DFT code (PAW, 480 eV, dipole correction) relaxed up to 6 Å on each side of the interface, and the same atoms of each slab alone, for up to three pairs of endings. The values are those of the pair with the highest work of separation less the cost of its two cuts, which is the potential's less what the bare slabs gain in DFT.", "check_against_measurements": {"summary": "The works were compared with published values for 30 pairs. The 6 pairs of solid elements, whose values rest on estimated surface energies, were 0.27 J/m² off (root mean square), but the 24 of a metal on a carbide, nitride or boride, mostly measured as liquid drops and then raised by 28% (the median by which the solid metals' calculated surface energies exceed their liquids' measured surface tensions), were 1.3 J/m² too high on average, and their differences hardly beat predicting none (1.15 against 1.26 J/m²). The work functions of 41 faces, nearly all of elements, were 0.31 eV off, and 0.11 eV too low on average. Works between other compounds, and the distance, are unchecked. About a fifth of the library was added after this comparison: most of its magnets, ordered alloys and semimetals, every crystal of over 24 atoms, and those with Pr, Nd or a noble gas.", "properties": {"work of separation": {"bar": "missed, with an error in a change of 1.18 J/m², against a bar of 0.45 and 1.44 for predicting no change", "least_change_taken_as_resolved": "1.45 J/m²"}, "contact potential": {"bar": "missed, with an error in a change of 0.41 eV, against a bar of 0.30 and 0.82 for predicting no change", "least_change_taken_as_resolved": "0.45 eV"}}}, "warnings": ["Nothing tests how far the two crystals would react in time, or whether this interface could be grown. Other faces, endings or oxygen contents can give very different values."], "caution": "Some of these results are doubtful; see the notes after them.", "substrate": {"formula": "Bi", "space_group": "R-3m", "face": "(0001)", "cells_in_the_ending": 1, "outer_planes_before_relaxing": "Bi, Bi at 1.6 Å", "bare_work_function_eV": 4.14}, "film": {"formula": "In", "space_group": "I4/mmm", "face": "(101)", "cells_in_the_ending": 1, "outer_planes_before_relaxing": "In, In at 2.7 Å", "note": "The lattice lengths are the unstrained crystal's, and the bare levels the strained film's.", "bare_work_function_eV": 4.0}, "fit": "13 cells of In(101) on 7 of Bi(0001), with [35-3] along [41-50], in 124.1 Å² and 107 atoms; the film is strained by +0.4% and −0.2% in the plane and +0.1% along its normal", "values": {"work_of_separation_J_per_m2": 0.6, "shortest_distance_across_A": 3.15, "contact_potential_eV": -0.14}, "standard_errors": {}, "definitions": {"work_of_separation_J_per_m2": "The energy to part the interface into two relaxed slabs, with the film still strained.", "shortest_distance_across_A": "The shortest distance between an atom of the substrate and one of the film.", "contact_potential_eV": "The film's work function less the substrate's, on the bare faces that join."}, "search": ["the learned potential PET-MAD, with D3's dispersion, relaxed 32 placings, and has a work of separation of 0.55 J/m² for this one", "Bi ends, before relaxing and in one cell of its face, in Bi, Bi at 1.6 Å"], "other_endings": [], "bonding": "shortest distance across 3.15 Å (In–Bi, the film's atom first); contacts within 1.17 times their covalent radii and 0.7 Å of both atoms' shortest: In–Bi 5.6 per nm² at 3.15–3.38 Å", "structure": {"cell_A": [[-2.262, 11.753, 0.0], [-9.047, -7.835, 0.0], [0.0, 0.0, 38.4]], "symbols": "Bi Bi Bi Bi Bi Bi Bi Bi Bi Bi Bi Bi Bi Bi Bi Bi Bi Bi Bi Bi Bi Bi Bi Bi Bi Bi Bi Bi Bi Bi Bi Bi Bi Bi Bi Bi Bi Bi Bi Bi Bi Bi In In In In In In In In In In In In In In In In In In In In In In In In In In In In In In In In In In In In In In In In In In In In In In In In In In In In In In In In In In In In In In In In In", "substrate_atoms": 42, "positions_from_the_learned_potential_A": [[-6.79, -1.3, 7.54], [-4.53, 0.01, 9.14], [-4.53, -2.61, 11.68], [-6.79, -1.3, 13.29], [-4.5, 7.86, 15.66], [-4.53, -2.66, 17.32], [-9.05, 2.62, 7.54], [-6.79, 3.92, 9.14], [-6.79, 1.3, 11.68], [-9.05, 2.61, 13.29], [-4.52, -0.03, 15.66], [-6.77, 1.29, 17.25], [-4.53, 2.62, 7.54], [-2.27, 3.92, 9.14], [-2.26, 1.3, 11.68], [-4.53, 2.61, 13.3], [-0.03, 0.0, 15.67], [-2.3, 1.32, 17.33], [-6.79, 6.53, 7.54], [-4.53, 7.84, 9.14], [-4.53, 5.22, 11.68], [-6.79, 6.53, 13.3], [-2.25, 3.93, 15.66], [-4.53, 5.23, 17.23], [-9.05, -5.22, 7.54], [-6.79, -3.91, 9.14], [-9.05, 5.22, 11.68], [-9.04, -5.23, 13.29], [-6.8, 3.92, 15.62], [-9.06, 5.22, 17.25], [-2.27, 6.53, 7.54], [-9.05, 0.01, 9.14], [-9.05, -2.61, 11.68], [-2.27, 6.52, 13.29], [-6.82, -3.91, 15.67], [-9.06, -2.61, 17.38], [-2.27, -1.3, 7.54], [-0.01, 0.01, 9.14], [-2.26, 9.14, 11.68], [-2.26, -1.31, 13.28], [-9.05, -0.02, 15.67], [-2.23, 9.16, 17.34], [-8.04, -0.94, 30.86], [-7.19, -2.67, 28.16], [-6.16, -1.08, 25.53], [-8.09, -1.04, 22.91], [-10.02, -0.88, 20.17], [-5.09, 0.56, 30.86], [-4.23, -1.17, 28.16], [-3.2, 0.43, 25.53], [-5.11, 0.52, 22.92], [-7.07, 0.47, 20.3], [-2.13, 2.07, 30.86], [-1.27, 0.34, 28.16], [-9.29, -5.9, 25.53], [-2.18, 1.98, 22.82], [-4.15, 2.11, 20.11], [-8.22, -4.26, 30.86], [-7.36, -5.99, 28.16], [-6.33, -4.39, 25.53], [-8.28, -4.3, 22.9], [-1.18, 3.53, 20.14], [-5.26, -2.75, 30.86], [-6.67, 7.27, 28.16], [-3.37, -2.89, 25.53], [-5.27, -2.82, 22.83], [-7.13, -2.77, 20.17], [-2.3, -1.24, 30.86], [-3.71, 8.78, 28.16], [-2.68, 10.37, 25.53], [-2.33, -1.31, 22.91], [-4.23, -1.14, 20.22], [-10.65, 4.18, 30.86], [-9.8, 2.45, 28.16], [-8.77, 4.04, 25.53], [-10.67, 4.1, 22.93], [-1.22, 0.18, 20.21], [-7.7, 5.69, 30.86], [-6.84, 3.96, 28.16], [-5.81, 5.55, 25.53], [-7.72, 5.62, 22.87], [-7.46, -6.0, 20.31], [-4.74, 7.19, 30.86], [-3.88, 5.46, 28.16], [-2.85, 7.06, 25.53], [-4.79, 7.13, 22.92], [-6.69, 7.12, 20.11], [-1.78, 8.7, 30.86], [-9.97, -0.87, 28.16], [-8.94, 0.73, 25.53], [-1.82, 8.65, 22.83], [-3.83, 8.67, 20.2], [-7.87, 2.37, 30.86], [-7.01, 0.64, 28.16], [-5.98, 2.24, 25.53], [-7.9, 2.31, 22.87], [-9.74, 2.41, 20.14], [-4.91, 3.88, 30.86], [-4.06, 2.15, 28.16], [-3.03, 3.74, 25.53], [-4.96, 3.8, 22.87], [-6.87, 3.89, 20.11], [-1.96, 5.39, 30.86], [-1.1, 3.65, 28.16], [-9.12, -2.59, 25.53], [-1.97, 5.32, 22.9], [-3.83, 5.41, 20.3]], "relaxed_positions_A": [[-6.79, -1.3, 7.54], [-4.53, 0.01, 9.14], [-4.53, -2.61, 11.68], [-6.79, -1.3, 13.29], [-4.5, 7.85, 15.69], [-4.53, -2.66, 17.33], [-9.05, 2.62, 7.54], [-6.79, 3.92, 9.14], [-6.79, 1.3, 11.68], [-9.06, 2.61, 13.29], [-4.51, -0.04, 15.68], [-6.78, 1.29, 17.25], [-4.53, 2.62, 7.54], [-2.27, 3.92, 9.14], [-2.26, 1.3, 11.68], [-4.53, 2.61, 13.3], [-0.02, -0.02, 15.69], [-2.29, 1.31, 17.32], [-6.79, 6.53, 7.54], [-4.53, 7.84, 9.14], [-4.53, 5.22, 11.68], [-6.79, 6.54, 13.3], [-2.24, 3.91, 15.67], [-4.53, 5.21, 17.23], [-9.05, -5.22, 7.54], [-6.79, -3.91, 9.14], [-9.05, 5.22, 11.68], [-9.05, -5.23, 13.29], [-6.79, 3.9, 15.63], [-9.06, 5.21, 17.26], [-2.27, 6.53, 7.54], [-9.05, 0.01, 9.14], [-9.05, -2.61, 11.68], [-2.27, 6.53, 13.29], [-6.81, -3.92, 15.68], [-9.06, -2.61, 17.36], [-2.27, -1.3, 7.54], [-0.01, 0.01, 9.14], [-2.26, 9.14, 11.68], [-2.27, -1.3, 13.28], [-9.04, -0.03, 15.68], [-2.23, 9.14, 17.34], [-8.08, -1.18, 30.86], [-7.22, -2.91, 28.16], [-6.19, -1.32, 25.53], [-8.04, -1.03, 22.93], [-10.06, -0.9, 20.18], [-5.12, 0.33, 30.86], [-4.26, -1.4, 28.16], [-3.23, 0.19, 25.53], [-5.08, 0.52, 22.92], [-7.11, 0.51, 20.3], [-2.16, 1.83, 30.86], [-1.3, 0.1, 28.16], [-9.32, -6.14, 25.53], [-2.14, 2.01, 22.84], [-4.15, 2.13, 20.12], [-8.25, -4.49, 30.86], [-7.39, -6.23, 28.16], [-6.36, -4.63, 25.53], [-8.23, -4.31, 22.93], [-1.19, 3.56, 20.17], [-5.29, -2.99, 30.86], [-6.7, 7.03, 28.16], [-3.41, -3.12, 25.53], [-5.24, -2.82, 22.85], [-7.17, -2.74, 20.18], [-2.34, -1.48, 30.86], [-3.74, 8.54, 28.16], [-2.71, 10.14, 25.53], [-2.31, -1.32, 22.93], [-4.26, -1.12, 20.24], [-10.69, 3.94, 30.86], [-9.83, 2.21, 28.16], [-8.8, 3.81, 25.53], [-10.64, 4.1, 22.94], [-1.26, 0.19, 20.23], [-7.73, 5.45, 30.86], [-6.87, 3.72, 28.16], [-5.84, 5.31, 25.53], [-7.69, 5.63, 22.88], [-7.48, -5.99, 20.3], [-4.77, 6.96, 30.86], [-3.91, 5.23, 28.16], [-2.88, 6.82, 25.53], [-4.74, 7.12, 22.93], [-6.73, 7.13, 20.13], [-1.81, 8.46, 30.86], [-10.0, -1.1, 28.16], [-8.97, 0.49, 25.53], [-1.78, 8.67, 22.84], [-3.85, 8.69, 20.21], [-7.9, 2.14, 30.86], [-7.05, 0.4, 28.16], [-6.02, 2.0, 25.53], [-7.87, 2.31, 22.89], [-9.77, 2.42, 20.15], [-4.94, 3.64, 30.86], [-4.09, 1.91, 28.16], [-3.06, 3.51, 25.53], [-4.92, 3.81, 22.89], [-6.89, 3.89, 20.13], [-1.99, 5.15, 30.86], [-1.13, 3.42, 28.16], [-9.15, -2.82, 25.53], [-1.94, 5.32, 22.91], [-3.88, 5.43, 20.3]], "largest_force_eV_per_A": 0.031}, "notes_on_the_results": {"warnings": ["Bi has few states at its Fermi level, which its faces, strain or doping can therefore move, and it's calculated without spin–orbit coupling.", "The calculated cell of In differs in shape from its measured one by over 5%, so the fit and the strains may not be the real crystal's."]}, "run_times": ["structure search with the learned potential PET-MAD and D3 (107 atoms): 91 s on 16 vCPUs (AMD EPYC).", "r²SCAN+rVV10 relaxation of a slab in our DFT code, 3 runs (42 to 107 atoms): 32 to 145 s each on 16 vCPUs (AMD EPYC).", "r²SCAN+rVV10 single point of a slab in our DFT code (107 atoms): 238 s on 60 vCPUs (Intel Xeon).", "r²SCAN+rVV10 single point of a slab in our DFT code, 2 runs (42 to 65 atoms): 45 to 143 s each on 16 vCPUs (AMD EPYC)."]}